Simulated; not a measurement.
{"formula": "HfPd9Sn2", "space_group": "P4/mmm", "property": "orbital make-up of the electronic states", "method": {"name": "r²SCAN, with Löwdin's projections of the states", "program": "our DFT code", "known_error": "In our tests on 61 crystals, our DFT code and VASP agreed within 0.05 eV on a centre and 1 point on a share nine times in ten, but another choice of orbitals often changes a share by 10 to 60% of itself, and typically moves a centre by 0.1 eV, or by 0.3 for an early metal's d and 0.7 for a metal's p."}, "notes": ["Our DFT code projects the states on free atoms' orbitals, made orthogonal by Löwdin's method, and our own script averages over energy, so counts and shares are approximate.", "A shell's centre is the mean energy of the middle 80% of its filled states, over all its element's atoms, and its marks are the means around their 10% and 90% points. Its count includes its share of the bonds, so a formally empty shell has one too.", "Energies are from the Fermi level, and states are counted down to −12 eV, or −17 for Hf 5d, Sn 5s and Sn 5p. A shell may have gaps between its marks, so its centre is a mean and needn't be a level. Weight in a distant band can pull a mark far out, and the centre too.", "Densities of states are of both spins, and are converged to about 5%, except beside narrow peaks and in dips. Those at the Fermi level are averaged over about 0.1 eV, so beside a steep edge they take in its tail.", "The rest of the states lies in shells that aren't named, such as most elements' outer s, or in no orbital, as between the atoms. Most metals' empty p shells aren't projected on, so their neighbours' counts and shares take in part of that weight.", "These states are calculated without spin–orbit coupling, which would split Hf 5d and Sn 5p."], "values": {"filled_shells": {"Hf 5d": {"electrons_per_atom": 2.7, "centre_eV": -3.33, "lower_mark_eV": -5.3, "upper_mark_eV": -1.0}, "Pd 4d": {"electrons_per_atom": 9.3, "centre_eV": -3.07, "lower_mark_eV": -5.0, "upper_mark_eV": -1.3}, "Sn 5s": {"electrons_per_atom": 1.4, "centre_eV": -7.73, "lower_mark_eV": -9.7, "upper_mark_eV": -1.3}, "Sn 5p": {"electrons_per_atom": 2.4, "centre_eV": -4.41, "lower_mark_eV": -6.0, "upper_mark_eV": -1.4}}, "states_at_the_fermi_level_per_eV_per_atom": 0.18, "mean_states_per_eV_per_atom_in_ranges_from_the_fermi_level": {"−1.5 to 0 eV": 0.75, "−0.3 to 0 eV": 0.19, "0 to 0.3 eV": 0.17, "0 to 1.5 eV": 0.34}, "shares_at_the_fermi_level_percent": {"Pd 4d": 35, "Sn 5p": 26, "Hf 5d": 9, "Sn 5s": 5, "the rest": 25}, "states_at_the_fermi_level_per_eV_per_atom_of_its_element": {"Hf 5d": 0.2, "Pd 4d": 0.083, "Sn 5s": 0.048, "Sn 5p": 0.28}}, "structure": {"cell": {"a": 3.996, "c": 11.982}, "sites": [["Hf", "1a", 0, 0, 0], ["Pd", "1c", 0.5, 0.5, 0], ["Pd", "2e", 0, 0.5, 0.5], ["Pd", "2h", 0.5, 0.5, 0.3327], ["Pd", "4i", 0, 0.5, 0.1633], ["Sn", "2g", 0, 0, 0.3333]], "relaxed_in": "r²SCAN", "starting_structure": "a calculated one from the Alexandria database"}, "ground_state": {"method": "r²SCAN", "program": "our DFT code", "energy_above_hull_meV_per_atom": 0, "magnetic_order": "none"}, "notes_on_the_results": {"notes": ["Within 1.5 eV of the Fermi level the density of states, per eV and atom and averaged over about 0.1 eV, is highest (1.54) at the lower end of that range. Within 1.5 eV of the Fermi level it is lowest (0.17) at +0.05 eV."]}, "run_times": {"this_property": ["Our DFT code, r²SCAN single point with density of states (12 atoms, 243 k-points, 1,734-point k-mesh for the density of states): 29 s on 16 vCPUs (AMD EPYC)."]}}